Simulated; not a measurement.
{"formula": "CuAu5Ga4", "space_group": "C2/m", "property": "Bader charges", "method": {"name": "r²SCAN, with Bader's analysis of the density", "program": "our DFT code", "known_error": "In our tests on over 100 crystals, our DFT code's and VASP's mean charges of an element differed by 0.01 e in the median, and by about 0.3 e at most, in perchlorates, where our DFT code's match a calculation with all the electrons."}, "notes": ["Sites are numbered by element in the order of the structure's list, and are given only where an element's atoms differ by 0.05 e or more.", "A Bader charge is not an oxidation state: in a salt it's usually smaller, and in an alloy it also counts how the atoms share the space.", "Our own script averages the atoms' charges, and gives any maximum of the density on a bond between two like atoms of a non-metal or metalloid to those atoms.", "Electrons between the atoms, as in an electride, count as an atom's unless the density has a maximum there.", "The values leave out spin–orbit coupling."], "structure": {"cell": {"a": 18.417, "b": 3.548, "c": 5.508, "beta": 100.25}, "sites": [["Cu", "2a", 0, 0, 0], ["Au", "2c", 0, 0, 0.5], ["Au", "4i", 0.294, 0, 0.8822], ["Au", "4i", 0.3172, 0, 0.3977], ["Ga", "4i", 0.1197, 0, 0.2855], ["Ga", "4i", 0.4277, 0, 0.1707]], "relaxed_in": "r²SCAN", "starting_structure": "a calculated one from the Alexandria database"}, "values": {"mean_charges_e": {"Cu": -0.22, "Au": -0.44, "Ga": 0.6}, "charges_of_unlike_sites_e": {"Au1": -0.65, "Au2": -0.37, "Au3": -0.4, "Ga1": 0.65, "Ga2": 0.56}, "mean_basin_volumes_Å3": {"Cu": 14.1, "Au": 21.2, "Ga": 14.3}}, "ground_state": {"method": "r²SCAN", "program": "our DFT code", "energy_above_hull_meV_per_atom": 50, "magnetic_order": "none"}, "run_times": {"this_property": ["Our DFT code, r²SCAN single point with Bader charges (10 atoms, 560 k-points): 22 s on 16 vCPUs (AMD EPYC)."]}}